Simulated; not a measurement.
{"formula": "DyHoMgS4", "space_group": "Imma", "property": "relaxed structure and formation energy", "method": {"name": "r²SCAN", "program": "our DFT code", "known_error": "On compounds of trivalent lanthanides with 4f in the core in our tests, it missed measured volumes by 1.5% and five formation enthalpies by 0.1 eV per atom on average. Its competing phases and elements may have used any of our builds. Put on one zero, their energies agreed within 0.13 meV per atom in nine of ten, but about one magnetic run in fifty ended in another state."}, "notes": ["A learned potential took the relaxation's first steps, and DFT finished it. No distortion of lower symmetry was looked for, except any that an order of spins or orbitals brings, so the crystal may be unstable against one.", "The hull is built from a list of measured and predicted phases of these elements, in the same method. Most of those were relaxed by a learned potential and then loosely by DFT, which in a few left the potential's cell as it was.", "A label such as S1 counts that element's sites, in the structure's order.", "Our list of phases has no other structure of this formula, so none was compared.", "Dy and Ho are calculated as trivalent, with their 4f electrons held in the core, so those moments and levels are left out. Their PAW files are pslibrary's, regenerated with an added f projector that was set by agreement with VASP.", "Holding 4f in the core leaves false steps in formation energy from one lanthanide to the next. The energy above the hull mostly cancels these steps. A frozen 4f shell overstates the lanthanides' contraction. In our r²SCAN tests against measured cells, insulators' volumes were typically 2% too large with Pr or Nd and 1 to 2% too small with Dy to Tm, against 0.5% too large with Y, La or Lu.", "The gap in r²SCAN is usually too narrow, but the 4f levels that are left out, above all Pr's and Tb's, can really lie inside a wide gap, and make the real one narrower still."], "structure": {"cell": {"a": 7.849, "b": 7.858, "c": 11.107}, "sites": [["Dy", "4a", 0, 0, 0], ["Ho", "4c", 0.25, 0.25, 0.25], ["Mg", "4e", 0, 0.25, 0.625], ["S", "8h", 0, 0.0101, 0.2459], ["S", "8i", 0.2415, 0.25, 0.0052]], "relaxed_in": "r²SCAN", "before_relaxation": {"source": "a calculated one from the Alexandria database", "space_group": "Imma", "cell": {"a": 7.883, "b": 7.893, "c": 11.16}, "sites": [["Dy", "4a", 0, 0, 0], ["Ho", "4c", 0.25, 0.25, 0.25], ["Mg", "4e", 0, 0.25, 0.625], ["S", "8h", 0, 0.0102, 0.2456], ["S", "8i", 0.2411, 0.25, 0.0054]]}}, "values": {"formation_energy_eV_per_atom": -2.193, "energy_above_hull_meV_per_atom": 8, "band_gap_eV": 2.24, "gap_is_direct": true, "least_direct_gap_eV": 2.24, "density_g_per_cm3": 4.65, "volume_Å3_per_atom": 24.47, "magnetic_order_without_4f_moments": "none", "dimensions_of_bonding": 3, "is_polar": false, "nearest_neighbours_Å": {"Mg–S": 2.49, "Ho–S": 2.72, "Dy–S": 2.73}, "neighbours": {"Dy": "6 S at 2.73 Å [DyS₆ octahedron]", "Ho": "6 S at 2.72 Å [HoS₆ octahedron]", "Mg": "4 S (2 at 2.49 and 2 at 2.50 Å) [MgS₄ tetrahedron]", "S1": "1 Mg at 2.50 Å, 2 Ho at 2.72 Å and 1 Dy at 2.73 Å", "S2": "1 Mg at 2.49 Å, 1 Ho at 2.72 Å and 2 Dy at 2.73 Å"}, "shortest_distances_of_other_pairs_Å": {"Ho–Ho": 3.92, "Dy–Ho": 3.93, "Dy–Dy": 3.93}, "lowest_mixture_of_other_formulas": [{"formula": "Ho2S3", "space_group": "Ia-3", "share_of_atoms": 0.357, "formation_energy_eV_per_atom": -2.411, "structure_is_by_analogy": true}, {"formula": "Dy2S3", "space_group": "Ia-3", "share_of_atoms": 0.357, "formation_energy_eV_per_atom": -2.412, "structure_is_by_analogy": true}, {"formula": "MgS", "space_group": "Fm-3m", "share_of_atoms": 0.286, "formation_energy_eV_per_atom": -1.677, "structure_is_from": "the Materials Project"}], "energy_above_that_mixture_meV_per_atom": 8}, "notes_on_the_results": {"notes": ["Through its 6 S, Dy shares edges with 2 Dy and 4 Ho, and corners with 6 Mg. Through its 6 S, Ho shares edges with 4 Dy and 2 Ho, and corners with 6 Mg. Through its 4 S, Mg shares corners with 6 Dy and 6 Ho.", "The formation energy is relative to hcp Dy (taken without spin, though weak 5d moments would lower that metal by about 20 meV per atom in r²SCAN with 4f frozen), hcp Ho (taken without spin, though weak 5d moments would lower that metal by about 20 meV per atom in r²SCAN with 4f frozen), hcp Mg and orthorhombic S₈.", "No moments survive from a start with parallel spins.", "The band gap is direct, at Γ."]}, "run_times": {"relaxation_and_ground_state": ["The learned potential PET-OMat, first guess at the structure, which DFT may not use (14 atoms): 8 s on 4 vCPUs (Intel Xeon).", "Our DFT code, r²SCAN single point, 2 runs (14 atoms): 15 s (3×3×3 k-mesh, spin-polarised) and 18 s (5×5×5 k-mesh) on 4 vCPUs (Intel Xeon).", "Our DFT code, r²SCAN relaxation (14 atoms, 3×3×3 k-mesh, 5 steps): 11 s on 4 vCPUs (Intel Xeon).", "Our DFT code, r²SCAN single point with band energies (14 atoms, 3×3×3 k-mesh, bands at 45 k-points): 4 s on 16 vCPUs (AMD EPYC).", "Our DFT code, r²SCAN single point with band energies (14 atoms, 3×3×3 k-mesh, bands at 4 k-points): 8 s on 4 vCPUs (Intel Xeon).", "Together these used 5.1 vCPU-minutes."]}}